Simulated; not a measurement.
{"formula": "Y0.25Gd1.75O3", "space_group": "Ia-3", "property": "random alloy", "of": {"alloy": "(Y1-xGdx)2O3", "x": 0.875}, "method": {"name": "r²SCAN on a special quasirandom cell of 40 atoms, at 0 K and without the entropy of mixing; the gap is HSE06's without spin–orbit coupling, from that cell's highest filled level to its lowest empty one", "program": "The DFT code, and icet 4.0 for the arrangement"}, "notes": ["The gap is that of one small arrangement, whose outermost levels may lie on a few atoms, so it can differ in a larger cell.", "r²SCAN can choose the wrong magnetic order for an end member, or give one to a crystal that really has none.", "The cell holds only 2 Y atoms, so it is a rough stand-in for a random alloy.", "The distances are means over each shared site's 6 nearest atoms.", "Y could take 2 kinds of site, and which it prefers wasn't sought.", "The formation energy is relative to ferromagnetic hcp Gd, hcp Y (ferromagnetic in r²SCAN, unlike the real metal; the moments lower it by about 40 meV per atom) and O₂ molecules."], "structure": {"cell": {"a": 10.776}, "sites": [[{"Y": 0.125, "Gd": 0.875}, "8a", 0, 0, 0], [{"Y": 0.125, "Gd": 0.875}, "24d", 0.2817, 0, 0.25], ["O", "48e", 0.099, 0.1405, 0.6292]], "relaxed_in": "r²SCAN", "starting_structure": "one between the relaxed Y2O3 and Gd2O3, both begun in the structure of Y2O3, which is a measured one from the Crystallography Open Database"}, "values": {"band_gap_eV": 5.21, "mixing_energy_meV_per_atom": 0.5, "interaction_parameter_eV_per_shared_site": 0.011, "formation_energy_eV_per_atom": -3.74, "net_spin_moment_μB_per_atom": 0.0, "mean_sizes_of_spin_moments_in_atomic_spheres_μB": {"Gd": 6.85}, "density_g_per_cm3": 7.33, "volume_Å3_per_atom": 15.64, "volume_above_vegards_law_percent": 0.0, "mean_nearest_neighbour_distances_Å": {"Y–O": 2.29, "Gd–O": 2.32}}, "ground_state": {"method": "r²SCAN", "program": "dft", "energy_above_hull_meV_per_atom": 0}, "notes_on_the_results": {"notes": ["The cell's spins were started in the ferrimagnetic order that was found for Gd2O3. No other start was tried, so a lower state may exist, and a real alloy's spins may be disordered. The mixing energy is taken from each end member's own lowest state, which for Y2O3 has no moments.", "The structure is the supercell's average, in Y2O3's symmetry, and the atoms lie up to 0.04 Å from its sites. A learned potential took the relaxation's first steps, and DFT finished it.", "Another structure of this formula, one built by analogy with a form of DyY₇O₁₂, in space group I2_12_12_1, lies 1 meV per atom above the crystal, which counts as a tie, and has nearly the same volume."], "on_the_method": {"known_error": "In our tests on crystals other than halides to which it gave 4 to 6 eV, HSE06 missed 14 measured band gaps by 0.4 eV on average, nearly always too narrow, and 28 edges of absorption by as much, either way."}}, "run_times": {"this_property": ["The learned potential PET-MAD, first guess at the structure, which DFT may not use (40 atoms): 13 s on 4 vCPUs (AMD EPYC).", "r²SCAN single point, 3 runs (40 atoms): from 15 s (4×4×4 k-mesh) to 1.8 min (16 k-points, spin-polarised, light settings) on 4 vCPUs, summing to 3.0 min.", "r²SCAN single point, 59 runs (spin-polarised): from 18 s to 3.5 min (both of those: 40 atoms, 3×3×3 k-mesh, light settings) on 16 vCPUs, summing to 93 min.", "r²SCAN relaxation, 3 runs (40 atoms, 3×3×3 k-mesh): from 12 s (4 steps) to 13 min (spin-polarised, 4 steps) on 16 vCPUs, summing to 15 min.", "r²SCAN single point with band energies, 2 runs (40 atoms, 3×3×3 k-mesh): 2 s (bands at 12 k-points) and 3 s (bands at 26 k-points) on one H100 GPU.", "r²SCAN single point with band energies, 4 runs (40 atoms, 4×4×4 k-mesh, spin-polarised): from 1.9 min (bands at 22 k-points) to 12 min (bands at 29 k-points) on 16 vCPUs (AMD EPYC), summing to 25 min.", "The learned potential PET-OMat, first guess at the structure, which DFT may not use (40 atoms): 9 s on 4 vCPUs (Intel Xeon).", "The learned potential PET-OMat, relaxations of the shaken end members, with the choice of their supercell (40 atoms): 22 s on 4 vCPUs (AMD EPYC).", "icet and the learned potential PET-OMat, search for a special quasirandom structure, and its relaxation to start DFT from (40 atoms): 50 s on 4 vCPUs (AMD EPYC).", "HSE06 single point (40 atoms, 2×2×2 k-mesh, spin-polarised): 7.1 min on 32 vCPUs (Intel Xeon).", "Together these used 39 vCPU-hours and 5 s of an H100.", "Its runs, timed or not, include those on its pure end members."]}}